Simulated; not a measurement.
{"formula": "TbNi2B2C", "space_group": "I4/mmm", "property": "surface energy and work function", "of": {"face": "(1 1 2)", "termination": "B, with TbNi2C at 0.65 Å beneath it as cut"}, "method": {"name": "r²SCAN on a slab", "program": "our DFT code", "known_error": "In our r²SCAN tests, work functions were 0.2 eV too low on average and up to 0.7 (37 faces of 16 crystals), and five elements' mean surface energies within 21% of measurement; compounds' are untested."}, "notes": ["The slab has no spin, so any moment that Ni would take up at the face is left out.", "The surface stress is rough: in our test on one face of a metal, it went from 0.8 to 1.9 N/m with the mesh and the thickness.", "The slab is bare and stoichiometric. A learned potential (PET-OMat) chose its cut and starting positions, from which r²SCAN relaxed it. A reconstruction may have been missed, and no other thickness was tried.", "The remaining notes are on the crystal's structure and ground state.", "Tb is calculated as trivalent, with its 4f electrons held in the core, so their moment and levels are left out. Its PAW file is pslibrary's, regenerated with an added f projector that was set by agreement with VASP."], "structure": {"cell": {"a": 3.54, "c": 10.314}, "sites": [["Tb", "2a", 0, 0, 0], ["Ni", "4d", 0, 0.5, 0.25], ["B", "4e", 0, 0, 0.3554], ["C", "2b", 0, 0, 0.5]], "relaxed_in": "r²SCAN", "starting_structure": "a measured one from the Crystallography Open Database", "slab": {"atoms": 30, "thickness_A": 11.3, "surface_cell": {"a": 5.01, "b": 5.73, "gamma": 90.0}}}, "values": {"surface_energy_J_per_m2": 1.68, "work_function_eV": 4.02, "tensile_surface_stress_averaged_over_directions_N_per_m": 1.8, "outer_atoms_move_out_from_slab_middle_A": {"B": -0.19}}, "ground_state": {"method": "r²SCAN", "program": "our DFT code", "energy_above_hull_meV_per_atom": 0, "magnetic_order_without_4f_moments": "none"}, "notes_on_the_results": {"notes": ["The cut breaks 13.9 Ni–B (2.08 Å), 13.9 Tb–Ni (3.13 Å), 7.0 Ni–Ni (2.50 Å), 7.0 Tb–C (2.50 Å) and 7.0 Tb–Tb (3.54 Å) bonds per nm², besides 13.9 Tb–B (2.91 Å) contacts, for the two new faces together."]}, "run_times": {"this_property": ["The learned potential PET-OMat, first guess at the structure, which DFT may not use (6 atoms): 8 s on 4 vCPUs (AMD EPYC).", "The learned potential PET-OMat, screening and relaxations of candidate slabs, 3 runs (at most 112 atoms): from 37 s (1 face) to 3.8 min (12 faces) on 16 vCPUs (AMD EPYC), summing to 5.3 min.", "Our DFT code, r²SCAN relaxation in a fixed cell, 4 runs (cell with vacuum): from 23 s (30 atoms, 56 k-points, 5 steps) to 2.4 min (30 atoms, 121 k-points, 6 steps) on 16 vCPUs, summing to 5.5 min.", "Our DFT code, r²SCAN single point, 5 runs: from 20 s (18 atoms, 256 k-points, cell with vacuum) to 3.5 min (60 atoms, 80 k-points, cell with vacuum) on 16 vCPUs (Intel Xeon), summing to 8.8 min.", "Our DFT code, r²SCAN single point, 3 runs (6 atoms): from 65 s (3,328 k-points) to 2.2 min (3,190 k-points) on 4 vCPUs (Intel Xeon), summing to 4.9 min.", "Together these used 5.6 vCPU-hours.", "These runs were for 4 cuts of its faces together."]}}